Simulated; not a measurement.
{"formula": "CuIn2AsTe2", "space_group": "I-4m2", "property": "infrared spectrum", "method": {"name": "r²SCAN+rVV10, from the harmonic vibrations at Γ and the Born charges, with the response to a field in r²SCAN", "program": "dft", "known_error": "In our tests of r²SCAN on 200 measured infrared and Raman lines of 41 crystals, half of the frequencies were within 1.6% and nine in ten within 7%, soft ones worst, but no intensity was compared with a measurement."}, "notes": ["By symmetry, the optical modes are 2A1, seen in Raman spectra alone; and 3B2 + 5E, seen in both Raman and infrared spectra.", "The lines are at their harmonic, transverse frequencies. Stability away from Γ wasn't calculated. Intensities are areas, averaged over directions and for a mole of the formula as it's written. A relative one has the largest as 100, and is null where symmetry forbids the line. Brackets give the direction of the field that is absorbed. Only the main shares of the kinetic energy are given. A line with no motion named may still stretch bonds.", "The remaining notes are on the crystal's structure and ground state.", "r²SCAN+rVV10 puts Cu's and Ag's filled d levels too high, so such a compound's gap is typically 0.6 to 1.1 eV too narrow, and can close.", "With spin–orbit coupling a gap in r²SCAN+rVV10 is usually too narrow, so it needn't be nearer the real one than the gap without."], "caution": "Some of these results are doubtful; see the notes after them.", "values": {"infrared_active_lines": 8, "strongest_line_cm-1": null}, "structure": {"cell": {"a": 4.356, "c": 18.505}, "sites": [["Cu", "2a", 0, 0, 0], ["In", "4e", 0, 0, 0.3309], ["As", "2c", 0, 0.5, 0.25], ["Te", "4f", 0, 0.5, 0.5735]], "relaxed_in": "r²SCAN+rVV10", "starting_structure": "a calculated one, made by putting other elements into a structure from the Materials Project or the Crystallography Open Database and relaxing it with the learned potential PET-OMat"}, "ground_state": {"method": "r²SCAN+rVV10", "program": "dft", "energy_above_hull_meV_per_atom": 2, "magnetic_order": "none"}, "notes_on_the_results": {"notes": ["In r²SCAN+rVV10 the least direct gap is only 0.13 eV, which is too small for us to rely on the response to a field. So the spectrum's numbers are only as calculated, and none but the number of lines counts as a value.", "The Born charges, as means over directions and each element's atoms, are 0.91 for Cu, 2.67 for In, −2.60 for As and −1.83 for Te.", "The highest longitudinal wave lies at 220 cm⁻¹.", "Spin–orbit coupling closes the gap in r²SCAN+rVV10, so these values, which leave it out, may be far off."]}, "run_times": {"this_property": ["r²SCAN+rVV10 finite-difference Γ-point phonons with their ground state (6 atoms, 243 k-points): 4.0 min on 16 vCPUs (AMD EPYC).", "r²SCAN DFPT permittivity and Born charges with their ground state (6 atoms, 243 k-points, 2,592-point k-mesh for the field's response in a reduced basis): 3.1 min on 16 vCPUs (AMD EPYC).", "Together these used 1.9 vCPU-hours."]}}